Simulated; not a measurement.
{"formula": "Pd5GaSb", "space_group": "P4/mmm", "property": "electric field gradients and quadrupole couplings", "method": {"name": "r²SCAN", "program": "our DFT code", "known_error": "In our tests on 74 crystals, 83 quadrupole couplings of various elements lay typically 10% from the measured ones, and within 25% four times in five, though small ones can be far off."}, "notes": ["The gradients are for atoms at rest. Vzz is the tensor's principal value of largest size. A coupling is the size of eQVzz/h, for the isotope's tabulated quadrupole moment Q (Stone, IAEA, INDC(NDS)-0833, 2021). A site's number counts its element's sites in the structure's order.", "Spin–orbit coupling is left out, which can move the gradients at and beside Sb. In our tests it moved some heavy elements' by next to nothing, and Bi's in Bi₂Se₃ by over half."], "caution": "Some of these results are doubtful; see the notes after them.", "values": {"sites": {"Pd1": {"Vzz_1e21_V_per_m2": -5.37, "asymmetry": 0.0, "isotope": "105Pd", "quadrupole_coupling_size_MHz": 85.7, "highest_NQR_line_MHz": 25.7}, "Pd2": {"Vzz_1e21_V_per_m2": 5.01, "asymmetry": 0.76, "isotope": "105Pd", "quadrupole_coupling_size_MHz": 79.9, "highest_NQR_line_MHz": 22.0}, "Ga": {"Vzz_1e21_V_per_m2": -0.96, "asymmetry": 0.0, "isotope": "69Ga", "quadrupole_coupling_size_MHz": 3.99, "highest_NQR_line_MHz": 1.99}, "Sb": {"Vzz_1e21_V_per_m2": -7.46, "asymmetry": 0.0, "Vzz_axis": "along c", "isotope": "121Sb", "quadrupole_coupling_size_MHz": 98.0, "highest_NQR_line_MHz": 29.4}}}, "structure": {"cell": {"a": 3.995, "c": 7.243}, "sites": [["Pd", "1a", 0, 0, 0], ["Pd", "4i", 0, 0.5, 0.2573], ["Ga", "1c", 0.5, 0.5, 0], ["Sb", "1b", 0, 0, 0.5]], "relaxed_in": "r²SCAN", "starting_structure": "a calculated one from the Open Quantum Materials Database"}, "ground_state": {"method": "r²SCAN", "program": "our DFT code", "energy_above_hull_meV_per_atom": 28, "magnetic_order": "none"}, "notes_on_the_results": {"notes": ["By Löwdin's projections, Sb's p orbital along the axis of Vzz holds 1.17 electrons, and the two across it 1.09 each on average. These counts move charge from anions to cations, so they compare only between sites with like neighbours, and to about 0.03 electron. In our tests an imbalance of under 0.2 electron followed the gradient poorly.", "The gradient at Pd1 and Pd2 is what is left of large parts that cancel. In our repeats of gradients over 0.3 × 10²¹ V/m² that passed our other checks, our DFT code's and VASP's sizes differed by over a quarter at 3 of 36 sites of Pd and 12 of 55 of Pt.", "At Pd1, Pd2 and Ga, a coarser mesh of k-points may change the gradient by up to a quarter, or by 0.04 × 10²¹ V/m² where it is small."]}, "run_times": {"this_property": ["Our DFT code, r²SCAN single point with electric field gradients (7 atoms, 3,388 k-points): 12 s on 16 vCPUs (AMD EPYC).", "Our DFT code, r²SCAN single point with electric field gradients (7 atoms, 1,536 k-points): 24 s on 4 vCPUs (AMD EPYC).", "Our DFT code, r²SCAN single point (7 atoms, 810 k-points): 19 s on 4 vCPUs (AMD EPYC).", "Together these used 6.1 vCPU-minutes."]}}